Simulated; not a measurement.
{"formula": "BiAlS2", "space_group": "C2/c", "property": "surface energy and work function", "of": {"face": "(2 0 -1)", "termination": "half a plane of Bi, with S at 1.12 Å beneath it as cut"}, "method": {"name": "r²SCAN on a slab", "program": "dft", "known_error": "In our r²SCAN tests, work functions were 0.2 eV too low on average and up to 0.7 (37 faces of 16 crystals), and five elements' mean surface energies within 21% of measurement; compounds' are untested."}, "notes": ["The surface stress is rough: in our test on one face of a metal, it went from 0.8 to 1.9 N/m with the mesh and the thickness.", "The cut leaves half of one plane on each side, and a face that ends in a whole plane can have very different values.", "The cut breaks 5.9 Al–S (2.42 Å), 3.0 Bi–Bi (3.37 Å) and 3.0 Bi–S (2.80 Å) bonds per nm², for the two new faces together.", "The slab is bare and stoichiometric. A learned potential (PET-OMat) chose its cut and starting positions, from which r²SCAN relaxed it. A reconstruction may have been missed, and no other thickness was tried.", "The values leave out spin–orbit coupling."], "caution": "Some of these results are doubtful; see the notes after them.", "values": {"surface_energy_J_per_m2": 0.42, "work_function_eV": 4.58, "tensile_surface_stress_averaged_over_directions_N_per_m": 0.8, "outer_atoms_move_out_from_slab_middle_A": {"Bi": -0.26}}, "structure": {"cell": {"a": 16.517, "b": 3.513, "c": 6.126, "beta": 97.52}, "sites": [["Bi", "4e", 0, 0.1985, 0.25], ["Al", "4c", 0.25, 0.25, 0], ["S", "8f", 0.1708, 0.2441, 0.3052]], "relaxed_in": "r²SCAN", "starting_structure": "a calculated one from the Alexandria database", "slab": {"atoms": 48, "thickness_A": 15.6, "surface_cell": {"a": 3.51, "b": 19.23, "gamma": 90.0}}}, "ground_state": {"method": "r²SCAN", "program": "dft", "energy_above_hull_meV_per_atom": 29, "magnetic_order": "none"}, "notes_on_the_results": {"notes": ["The final run, on a finer mesh than the relaxation's, leaves forces of up to 0.14 eV/Å, so the moves are rough.", "Another cut of this face gives 0.39 J/m², as the mean of its two sides.", "Another cut of this face gives 0.47 J/m², as the mean of its two sides."]}, "run_times": {"this_property": ["The learned potential PET-OMat, first guess at the structure, which DFT may not use (8 atoms): 10 s on 4 vCPUs (Intel Xeon).", "The learned potential PET-OMat, screening and relaxations of candidate slabs, 3 runs (at most 112 atoms): from 42 s (1 face) to 4.9 min (15 faces) on 16 vCPUs (AMD EPYC), summing to 6.8 min.", "r²SCAN relaxation in a fixed cell, 5 runs (cell with vacuum): from 55 s (32 atoms, 30 k-points, 8 steps) to 85 s (48 atoms, 24 k-points, 5 steps) on 16 vCPUs (AMD EPYC), summing to 5.4 min.", "r²SCAN single point, 10 runs: from 21 s (8 atoms, 1,232 k-points) to 82 s (48 atoms, 48 k-points, cell with vacuum) on 16 vCPUs (AMD EPYC), summing to 7.5 min.", "Together these used 5.3 vCPU-hours.", "These runs were for 5 cuts of its faces together."]}}